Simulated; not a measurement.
{"formula": "Sr3CaS4", "space_group": "Cmmm", "property": "band gap under pressure", "method": {"name": "r²SCAN+rVV10, from cells of slightly less and more volume with the shape and atoms relaxed, at 0 K", "program": "dft", "known_error": "In our tests of r²SCAN on nine mostly stiff crystals without moments, the gap's dE/d ln V was on average 1.0 eV from the measured one and its dE/dP 7 meV per GPa, though a soft crystal's error per GPa can be many times that."}, "notes": ["The remaining notes are on the crystal's structure and ground state.", "The gap in r²SCAN+rVV10 is typically 20 to 30% too narrow, by our tests."], "structure": {"cell": {"a": 8.396, "b": 11.869, "c": 4.196}, "sites": [["Sr", "2a", 0, 0, 0], ["Sr", "4f", 0.25, 0.25, 0.5], ["Ca", "2b", 0.5, 0, 0], ["S", "4h", 0.2587, 0, 0.5], ["S", "4i", 0, 0.2545, 0]], "relaxed_in": "r²SCAN+rVV10", "starting_structure": "a calculated one from the Materials Project"}, "values": {"gap_slope_with_pressure_meV_per_GPa": -38.0, "gap_slope_with_log_volume_eV": 2.14, "least_direct_gap_slope_with_log_volume_eV": 2.14, "hydrostatic_bulk_modulus_GPa": 56.2}, "ground_state": {"method": "r²SCAN+rVV10", "program": "dft", "energy_above_hull_meV_per_atom": 14, "band_gap_eV": 2.8, "magnetic_order": "none"}, "notes_on_the_results": {"notes": ["With 2% less and more volume (steps of 0.02 in ln V), and the shape and atoms relaxed, the pressure changes by +1.17 and −1.08 GPa, which is a bulk modulus of 56.2 GPa. Each 1% of volume changes a by 0.33%, b by 0.34% and c by 0.33%.", "The r²SCAN+rVV10 gap changes by −44 meV when squeezed and by +41 meV when stretched, so dE/d ln V is 2.14 eV and dE/dP is −38.0 meV per GPa.", "The gap stays direct, so the least direct gap has nearly the same slope."]}, "run_times": {"this_property": ["r²SCAN+rVV10 relaxation in a fixed cell, 6 runs (8 atoms, 225 k-points): from 7 s to 11 s (both of those: 2 steps) on 16 vCPUs (AMD EPYC), summing to 52 s.", "r²SCAN+rVV10 single point with band energies, 3 runs (8 atoms, 54 k-points, bands at 38 k-points): 13 to 17 s each on 4 vCPUs (AMD EPYC), summing to 45 s.", "Together these used 17 vCPU-minutes."]}}